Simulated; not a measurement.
{"formula": "YFeGe2", "space_group": "P2_1/m", "property": "barrier to an atom's migration", "of": {"atom": "Ge", "mechanism": "interstitial", "path": "the easiest"}, "method": {"name": "r²SCAN in a supercell, on paths from nudged elastic bands in the learned potential PET-OMat", "program": "The DFT code, with UPET 0.3.1 and ASE 3.30 for the paths"}, "notes": ["The barrier is the least energy, above the lowest form of one isolated interstitial, at which the hops that were found join into an endless path. The energy to make the interstitial, its binding to other defects, and zero-point motion are left out.", "The supercell has 64 atoms and repeats every 10.2 Å, with the crystal's lattice held. The interstitial is neutral, since the crystal is a metal.", "Each energy has its own size correction, for the strain between the defect and its periodic copies, which the potential finds in a cell of 320 atoms.", "The limiting hop is that of DFT's path, and needn't be the one that sets the potential's own barrier.", "PET-OMat takes no spins as input, and learned mostly from parallel ones.", "An element's sites are numbered in the order in which the structure lists them.", "Fixed settings of the search for hops, unless a run says otherwise: BFGS relaxes the defect's forms to 0.015 eV/Å or for 150 steps, whichever comes first. A band starts with 5 to 9 images between its ends, and has springs of 1 eV/Å² and the improved tangent. FIRE moves it to 0.3 eV/Å or for 25 steps, and then, with its top image climbing and looser limits for the others, to 0.04 eV/Å or for 80 steps. A band that passes a resting place is split there. A top image that hasn't settled is then moved on its own, by BFGS. A hop is given up if its ends relax to other places, if over 0.12 eV/Å is left on its top image, or if an atom jumps over 2.2 Å between images. In a larger cell BFGS relaxes each form and saddle to 0.01 eV/Å or for 110 steps, with a saddle kept from moving along its band. Any band still running 120 minutes into the search is stopped, and so is any relaxation at 180 minutes.", "Fixed settings of DFT's correction of a hop: it takes up to 10 quasi-Newton steps, which start from the potential's force constants and move no atom over 0.2 Å. They end once the next is predicted to change the energy by under 0.02 eV, or 0.06 after the last that is allowed, and that change is added. A saddle whose first forces reach 0.15 eV/Å (rms) is also tested by a step off it.", "The remaining notes are on the crystal's structure and ground state.", "r²SCAN puts the magnetic metals Cr, Fe and Co too low in energy beside many of their compounds, so one that has been made can seem unstable, most of all where that element is among its competing phases.", "r²SCAN can give a metal moments that are too large, or that the real one lacks, and can choose the wrong order."], "caution": "Some of these results are doubtful; see the notes after them.", "values": {"barrier_eV": 0.16, "path_crosses_the_crystal": "along a", "hops_calculated_in_DFT": [{"between": "form A and form B", "atoms_move_by_Å": [1.49, 1.13], "saddle_above_the_lowest_form_eV": 0.14}, {"between": "form A and form B", "atoms_move_by_Å": [1.2, 0.93], "saddle_above_the_lowest_form_eV": 0.16}], "energy_above_the_lowest_form_eV": {"form A": 0.0, "form B": 0.08}, "neighbours_of_the_atom_that_moves_farthest": {"at_the_limiting_saddle": "1 Fe at 2.35 Å and 2 Ge at 2.47 to 2.74 Å", "nearest_other_atom_there": "Y at 2.70 Å", "nearest_Fe_there_had_they_not_moved": "2.51 Å"}, "size_correction_in_the_barrier_eV": -0.03, "by_the_learned_potential_alone": {"barrier_eV": 0.1, "energies_along_the_limiting_hop_without_size_correction_eV": [0.0, 0.03, 0.06, 0.09, 0.1, 0.08, 0.06], "limiting_hop_bows_by_Å": 0.0}}, "structure": {"cell": {"a": 4.321, "b": 4.196, "c": 8.292, "beta": 103.56}, "sites": [["Y", "2e", 0.1366, 0.25, 0.2147], ["Fe", "2e", 0.369, 0.25, 0.6227], ["Ge", "2e", 0.423, 0.25, 0.9056], ["Ge", "2e", 0.7991, 0.25, 0.4996]], "relaxed_in": "r²SCAN", "starting_structure": "a calculated one from the Materials Project"}, "ground_state": {"method": "r²SCAN", "program": "dft", "energy_above_hull_meV_per_atom": 81, "magnetic_order": "antiferromagnetic"}, "notes_on_the_results": {"notes": ["The potential's own values, the hops' lengths and the size corrections come from structures that the learned potential PET-OMat relaxed and DFT didn't. The potential was trained on PBE.", "As the potential relaxes it, without DFT, the interstitial can rest in several forms. Form A is at (0.04, 0.75, 0.18), with 2 Fe at 2.48 to 2.64 Å, 3 Ge at 2.53 to 2.78 Å and 3 Y at 2.68 to 3.02 Å. Form B, which is 0.03 eV higher, is a pair of Ge atoms 2.42 Å apart, in place of one on a site of Ge1. Form C, which is 0.42 eV higher, is at (0.59, 0.25, 0.24), with 2 Fe at 2.32 Å, 4 Ge at 2.54 to 2.71 Å and 2 Y at 2.64 to 2.74 Å.", "The supercell's net moment is 0.4 μB with the interstitial at rest, and 0.5 at the saddle. Each was started from one pattern of spins, and other states of the spins or orbitals, which weren't searched, could shift the barrier.", "On the potential's interstitial and saddle, r²SCAN found forces of 0.13 eV/Å (rms). Relaxing them in r²SCAN moved atoms by up to 0.16 Å. That took 1 step for the interstitial and 1 step for the saddle.", "No barrier is given for all three directions, since the search in the learned potential failed to reach the saddle of a hop that may decide the barrier.", "In the supercell the potential has 0.12 eV for the saddle that limits its own easiest path, and on the same structures, with no atom moved, a second potential, MACE-MPA-0, has 0.15 eV.", "The search follows a limited number of forms and hops, and can miss a lower path. Of 40 candidate hops, 29 were followed to a saddle, and 19 of those proved to be several hops in a row.", "The remaining notes are on the crystal's structure and ground state.", "The crystal's relaxation began in space group Cmcm with 8 atoms in the primitive cell, and didn't keep that symmetry.", "Against the structure on which the magnetic orders were first compared, the lowest one's relaxation strains the crystal by up to 2.9% and shifts atoms by up to 0.25 Å."]}, "run_times": {"this_property": ["The learned potential PET-OMat, relaxations and nudged elastic bands for an interstitial's hops (65 atoms, at least 29 paths, minima and saddles relaxed again with 321 atoms): 42 min on 16 vCPUs (AMD EPYC).", "The learned potential PET-OMat, finite-difference Hessian to precondition DFT's steps, 4 runs (65 atoms): 33 to 45 s each on 4 vCPUs (AMD EPYC), summing to 2.6 min.", "r²SCAN single point, 9 runs (65 atoms, 45 k-points, spin-polarised): 12 to 39 min each on 16 vCPUs (AMD EPYC), summing to 2.8 h.", "Together these used 57 vCPU-hours."]}}